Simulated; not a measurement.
{"series": "The residual resistivity of Ni3Si (L12) as it loses its order", "what_changes": "the long-range chemical order, and lastly the lattice", "about": "These values are gathered from the members' own records, and the series may have further members that aren't given here. A pair of members is compared in the methods that have both. The methods disagree on it if two put it in opposite orders, each by more than any stated margin, and it's otherwise too close to tell if one is within that margin. Signs are counted likewise. A percentage is null where the mean size is within the margin. Agreement between methods doesn't show that they're right.", "quantities": [{"quantity": "the residual resistivity, in µΩ·cm", "methods_and_checks": [{"for": ["an order of 0.74"], "about": "The Kubo–Greenwood formula on plane-wave DFT in VASP, with our own extrapolation from an added scattering rate η to none, in three random supercells of about 200 sites, with their atoms at rest after relaxations by a learned potential and then PBEsol. The cells' scatter leaves a value unsure by several per cent or more, in all the methods alike, so close members' order is unsure. We didn't calculate whether a crystal would hold so much disorder. We compared about 680 of our results with about 3 defects for each 100 sites, in PBEsol, with the dilute limit by another method and program, which they needn't match exactly. In hosts with ample carriers, about 530 defects with no spin gave a median of 0.99 times that limit, with four fifths between 0.78 and 1.22 times, and all between 0.3 and 2.5. Another 70 weak scatterers, whose limit is under 5 µΩ·cm, gave 0.8 to 2.3 times, and 34 that were run with spin 0.2 to 1.9. In semimetals and other hosts with few carriers, 46 gave 0.1 to 3.3 times. That leaves out the cases that we call unresolved and ten whose guests lay in another place, and no larger amount was compared. The functionals share these errors, so their spread is no bound on them. This method narrowly passed its lab check on crystals. r²SCAN (or PBEsol, for three with moments) was off by a factor of 1.32 on average, where our limit for passing is 1.35, against the measured residual resistivities of 21 crystals with 2 to 26% of vacancies or solutes. It gave 0.6 to 1.3 times the measured value, but 3.5 times for one nitride whose perfect crystal is unstable. It put in the right order all ten pairs that differ only in amount, and whose measured values differ by over 20%. None had interstitials or exchanged atoms, and none was of NiAl, TiN, Ru, Mo, Rh or Ir."}, {"for": ["amorphous"], "about": "The Kubo–Greenwood formula on plane-wave DFT in VASP, with our own extrapolation from an added scattering rate η to none, in three glasses of about 140 atoms that a learned potential quenched, with their atoms at rest after relaxations by a learned potential and then PBEsol. The cells' scatter leaves a value unsure by several per cent or more, in all the methods alike, so close members' order is unsure. We haven't tested the size of the glass's cell, or the speed of its quench. This method missed its lab check on glasses. r²SCAN (or PBEsol, for one with moments) was off by a factor of 1.5 on average, where our limit for passing is 1.35, against the measured resistivities of 14 amorphous alloys of transition metals with Si, Al or N. It was too low for 12 of them, and sevenfold too low for the richest in Si. It also put two of Ti with Si in the wrong order, among three pairs that differ only in composition. All were of two elements, only one had N, and none had Cu, Ru, Rh, Ir, B, C, O or two transition metals."}], "members": [{"member": "an order of 0.74", "note": "Its moments began parallel, and its electrons' spins never flip. Unaligned moments or spin–orbit coupling could raise the value. r²SCAN tends to overestimate metals' moments. The perfect crystal should give zero, but gives 46 µΩ·cm in PBEsol, 35 µΩ·cm in r²SCAN and 48 µΩ·cm in LDA, as the fit can take low transitions between a crystal's own bands for scattering. So the method may not resolve this value, which could be much too high. The perfect crystal has few or slow carriers, which so few k-points sample poorly, so with few or weak defects the value may be off severalfold.", "PBEsol": 128.0, "r²SCAN": 135.0, "LDA": 125.0}, {"member": "amorphous", "note": "Its moments began parallel, and its electrons' spins never flip. Unaligned moments or spin–orbit coupling could raise the value. r²SCAN tends to overestimate metals' moments. A glass has some crystalline order, by its bonds' orientations or its Bragg peaks.", "PBEsol": 89.7, "r²SCAN": 92.7, "LDA": 88.1}], "agreement": {"margin": 2.0, "all methods": {"on_each_member's_sign": {"agree": 2, "disagree": 0}, "on_each_pair's_order": {"agree": 1, "disagree": 0}}, "r²SCAN against PBEsol": {"on_each_member's_sign": {"agree": 2, "disagree": 0}, "on_each_pair's_order": {"agree": 1, "disagree": 0}, "mean_difference": 5.0, "mean_absolute_difference_as_percent_of_the_mean_size": 4.6, "mean_absolute_difference_in_changes_between_members_as_percent_of_their_mean_size": 10.4}, "LDA against PBEsol": {"on_each_member's_sign": {"agree": 2, "disagree": 0}, "on_each_pair's_order": {"agree": 1, "disagree": 0}, "mean_difference": -2.3, "mean_absolute_difference_as_percent_of_the_mean_size": 2.1, "mean_absolute_difference_in_changes_between_members_as_percent_of_their_mean_size": 3.7}}}]}